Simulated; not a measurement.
{"formula": "YCo6Sn6", "space_group": "Immm", "property": "Bader charges", "method": {"name": "r²SCAN, with Bader's analysis of the density", "program": "our DFT code", "known_error": "In our tests on over 100 crystals, our DFT code's and VASP's mean charges of an element differed by 0.01 e in the median, and by about 0.3 e at most, in perchlorates, where our DFT code's match a calculation with all the electrons."}, "notes": ["Sites are numbered by element in the order of the structure's list, and are given only where an element's atoms differ by 0.05 e or more.", "A Bader charge is not an oxidation state: in a salt it's usually smaller, and in an alloy it also counts how the atoms share the space.", "Our own script averages the atoms' charges, and gives any maximum of the density on a bond between two like atoms of a non-metal or metalloid to those atoms.", "Electrons between the atoms, as in an electride, count as an atom's unless the density has a maximum there.", "The values leave out spin–orbit coupling.", "The remaining notes are on the crystal's structure and ground state.", "r²SCAN puts the magnetic metals Cr, Fe and Co too low in energy beside many of their compounds, so one that has been made can seem unstable, most of all where that element is among its competing phases. r²SCAN puts grey tin, the reference for Sn, about 0.1 eV per atom too far below white tin, the metal (against the real difference in Mehl et al., arXiv:2010.07168). So a metal's formation energy can be about 0.1 eV too high for each Sn atom, as our fit to measured intermetallics also finds, with a wide scatter. That changes its energy above the hull only where elemental Sn is a competing phase.", "r²SCAN can give a metal moments that are too large, or that the real one lacks, and can choose the wrong order."], "structure": {"cell": {"a": 5.405, "b": 8.668, "c": 9.308}, "sites": [["Y", "2a", 0, 0, 0], ["Co", "4h", 0, 0.2489, 0.5], ["Co", "8k", 0.25, 0.25, 0.25], ["Sn", "4g", 0, 0.3371, 0], ["Sn", "4i", 0, 0, 0.3364], ["Sn", "4j", 0.5, 0, 0.1678]], "relaxed_in": "r²SCAN", "starting_structure": "a calculated one from the Alexandria database"}, "values": {"mean_charges_e": {"Y": 1.56, "Co": -0.19, "Sn": -0.07}, "charges_of_unlike_sites_e": {"Sn1": -0.17, "Sn2": 0.1, "Sn3": -0.14}, "mean_basin_volumes_Å3": {"Y": 15.1, "Co": 13.5, "Sn": 20.3}}, "ground_state": {"method": "r²SCAN", "program": "our DFT code", "energy_above_hull_meV_per_atom": 105, "magnetic_order": "antiferromagnetic"}, "run_times": {"this_property": ["Our DFT code, r²SCAN single point with Bader charges (26 atoms, 250 k-points, spin-polarised): 3.0 min on 16 vCPUs (Intel Xeon)."]}}